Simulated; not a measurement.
{"formula": "CdV2(P2O7)2", "space_group": "P-1", "property": "a calculation that gave no result", "of": {"calculation": "magnetocrystalline anisotropy", "settings": {"functional": "r2SCAN", "self-consistent": false}}, "method": {"name": "magnetocrystalline anisotropy, for the crystal as relaxed in r²SCAN+U (U = 1 eV on V)", "program": "dft"}, "notes": ["The remaining notes are on the crystal's structure and ground state.", "In our tests on oxides, the gap in r²SCAN with a U missed measured ones by 0.5 eV on average, and was about as often too wide as too narrow.", "r²SCAN+U can choose the wrong magnetic order, or give one to a crystal that really has none."], "caution": "The crystal's structure or ground state is in some doubt; see the notes after the results.", "structure": {"cell": {"a": 4.794, "b": 7.005, "c": 7.794, "alpha": 89.22, "beta": 87.81, "gamma": 73.06}, "sites": [["Cd", "1a", 0, 0, 0], ["V", "1b", 0, 0, 0.5], ["V", "1e", 0.5, 0.5, 0], ["P", "2i", 0.0323, 0.3847, 0.248], ["P", "2i", 0.3864, 0.2088, 0.7211], ["O", "2i", 0.076, 0.2224, 0.3786], ["O", "2i", 0.105, 0.6681, 0.9149], ["O", "2i", 0.1805, 0.0764, 0.7321], ["O", "2i", 0.1991, 0.4284, 0.6691], ["O", "2i", 0.3093, 0.4405, 0.2082], ["O", "2i", 0.3876, 0.8437, 0.4215], ["O", "2i", 0.492, 0.7768, 0.1011]], "relaxed_in": "r²SCAN+U (U = 1 eV on V)", "starting_structure": "a measured one from the Crystallography Open Database"}, "ground_state": {"method": "r²SCAN+U", "program": "dft", "energy_above_hull_meV_per_atom": 0, "magnetic_order": "ferromagnetic", "kind_of_order_is_decided_in_this_method": false}, "notes_on_the_results": {"notes": ["The anisotropy is not settled, since spin–orbit coupling cants the spins or mixes the levels too strongly for second variation to hold. Second variation gives K = 33.64 MJ/m³, which isn't given as a value. Spin–orbit coupling is added to the collinear state by second variation. In r²SCAN the spin moments within atomic spheres are V1 1.50, V2 1.52 μB. This calculation leaves out the U, so its moments and gap differ from the ground state's. The net spin moment gives μ₀M = 0.19 T. Without spin–orbit coupling, and on a rough k-mesh, the gap is about 0.8 eV. The finest k-mesh has 576 points, with 141 empty bands and a smearing of 0.05 eV.", "The remaining notes are on the crystal's structure and ground state.", "The magnetic order is undecided, since the lowest states are too close to rank with confidence.", "The gap depends on the order: in r²SCAN+U and on the same k-points, another state, with opposed spins and no net moment, has a gap that is 0.17 eV wider."]}, "run_times": {"this_calculation": ["r²SCAN single point with force-theorem magnetic anisotropy, 3 runs (21 atoms, spin-polarised): from 57 s (60 k-points) to 3.4 min (72 k-points, 576-point k-mesh for the non-self-consistent bands) on 16 vCPUs (AMD EPYC), summing to 5.6 min.", "pymatgen, Ewald sums of magnetic dipoles: 2 s on 4 vCPUs (AMD EPYC).", "Together these used 89 vCPU-minutes."]}}